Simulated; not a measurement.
{"formula": "La6AuAs5", "space_group": "C2/m", "property": "Mössbauer parameters", "of": {"nucleus": "197Au"}, "method": {"name": "r²SCAN+rVV10", "program": "dft", "known_error": "Those of linear gold(I) were 11 to 38% too small, and those of square-planar gold(III) up to 1.9 mm/s off, most of all where the measured one is near zero."}, "notes": ["Spin–orbit coupling is left out, which can move the gradients at and beside Au. In our tests it moved some heavy elements' by next to nothing, and Bi's in Bi₂Se₃ by over half.", "The line was fitted to shifts from −1.47 to +2.45 mm/s, so one outside that range may be further off."], "values": {"sites": {"Au": {"isomer_shift_mm_per_s": null, "quadrupole_splitting_mm_per_s": -0.44, "Vzz_1e21_V_per_m2": -3.84, "asymmetry": 0.72, "Vzz_axis": "at 47° to its shortest bond (to La)"}}}, "structure": {"cell": {"a": 7.559, "b": 13.072, "c": 7.567, "beta": 109.36}, "sites": [["La", "4i", 0.2596, 0, 0.7421], ["La", "8j", 0.2412, 0.3269, 0.7448], ["Au", "2a", 0, 0, 0], ["As", "2d", 0, 0.5, 0.5], ["As", "4g", 0, 0.3332, 0], ["As", "4h", 0, 0.1654, 0.5]], "relaxed_in": "r²SCAN+rVV10", "starting_structure": "a calculated one from the Alexandria database"}, "ground_state": {"method": "r²SCAN+rVV10", "program": "dft", "energy_above_hull_meV_per_atom": 43, "magnetic_order": "none"}, "notes_on_the_results": {"notes": ["The parameters are for atoms at rest. Velocities are for the γ ray of 77.3 keV. The splitting has the sign of eQVzz, for the ground level's tabulated quadrupole moment Q of +547 mb (Stone, IAEA, INDC(NDS)-0833, 2021).", "At Au the isomer shift comes out as +8.99 mm/s.", "By Löwdin's projections in the DFT code, Au's d orbitals hold 9.69 electrons, and dxy + dx²−y² − (dxz + dyz)/2 − dz² is 0.00, with z along the axis of Vzz. These counts move charge from anions to cations, so they compare only between sites with like neighbours, and to about 0.03 electron. A positive imbalance makes Vzz more positive, but uneven p orbitals, which aren't counted, often outweigh it.", "The isomer shift is against a source in Pt, from the density at the nucleus by a straight line that is fitted to the measured shifts of 12 sites. It misses those by nearly a fifth of their range, so the shift isn't given as a value."]}, "run_times": {"this_property": ["r²SCAN+rVV10 single point with electric field gradients (12 atoms, 576 k-points): 54 s on 16 vCPUs (Intel Xeon).", "r²SCAN+rVV10 single point with electric field gradients on a coarser k-mesh as a check (12 atoms, 256 k-points): 2.4 min on 4 vCPUs (Intel Xeon).", "r²SCAN+rVV10 single point (12 atoms, 256 k-points): 34 s on 16 vCPUs (AMD EPYC).", "Together these used 33 vCPU-minutes."]}}